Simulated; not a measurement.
{"property": "formation energy and charge levels of a defect in a 2D semiconductor or insulator", "host": "monolayer GaSe (GaSe type)", "formula": "GaSe", "defect": "Ge on a site of Ga beside an adatom of H", "symbol": "Ge_Ga–H_ad", "series": ["Atoms on a site of Ga, beside an adatom of H, in monolayer GaSe, with what is put in changing", "Monolayers with Ge on the site of a cation beside H as an adatom, with the host changing"], "method": "Plane-wave PAW DFT in our DFT code, on a free-standing monolayer that repeats only in its plane, with no symmetry and no vibrations. r²SCAN+rVV10 made 106 rough relaxations in a cell of 48 sites at one k-point, from different sites, remade bonds, random moves and net spins, and from the lowest neutral shapes among 120 relaxations in a learned potential. The search had no starts from the learned potential PET-MAD. In 3,051 other cases its starts gave a neutral form over 0.1 eV (4% of a typical gap) below the other first starts' in 1.0%, and such a form of another defect in 2.4%. That test covered only neutral states. r²SCAN+rVV10 relaxed the lowest few at each charge in the main cell of 144 sites at Γ, and HSE06, which has no dispersion here, relaxed the lowest few of those, and each charge's shape at the next. r²SCAN+rVV10 also tried HSE06's lowest. rev-vdW-DF2 relaxed only r²SCAN+rVV10's lowest, or failing that HSE06's. Each of these three functionals has its own lattice, which is held. Forces were brought under 0.025 eV/Å. The charges from −2 to +2 were tried. The screened hybrid is a single point on HSE06's structure. It is r²SCAN with a share of exact exchange that follows the sheet's calculated screening, from 13% at short range to 100% at long range. Spin–orbit coupling is only in the values that name it, which are single points with any moment along the normal. Each listed charge's lowest state in the main cell was tested by our DFT code's search for lower electronic states. A charged cell is corrected to a lone defect by our own form of the dielectric-slab correction (after Komsa and others, Phys. Rev. X 4, 031044), with r²SCAN+rVV10's static polarisabilities and the far atoms' potentials.", "lab_check_and_known_error": "This kind missed its lab check for levels, sites and ionisation energies, and passed it for the type of doping. The levels were measured by tunnelling in Mo and W dichalcogenides on substrates, while these sheets are free, and are themselves uncertain by 0.1 to 0.35 eV. With spin–orbit shifts added, HSE06's one-electron levels missed 21 measured depths by 0.30 eV on average (14% of the gap, against a mark of 10%), mostly by being shallower, and ordered 87% of clearly different pairs rightly. Its charge transition levels missed 12 by 0.29 eV (15%), the screened hybrid's by 0.27 (14%), and both ordered only 55% rightly. HSE06 had the measured type of doping in 24 of 26 cases, and the site, shape or spin in 10 of 14, some of them measured on thicker crystals, and two hosts' ionisation energies missed by 3% on average. Before doubtful measurements were set aside those were 25 of 29, 10 of 15 and, for three hosts, 6%. No formation energy was checked against a measurement. In r²SCAN+rVV10, and mostly in Mo and W dichalcogenides, a cell about twice as large moved formation energies and levels by 0.02 eV on average (under 1% of the mean energy or gap), though a shallow carrier's can move by 0.2. In that functional VASP repeated 49 formation energies to 0.02 eV on average (0.7% of their mean size), and 99 levels to under 0.01 eV (0.3% of the gap). In 59 cases from across this kind, a search with three times the starts found an HSE06 state that was over 0.1 eV lower (4% of a typical gap) at 10 of 195 charges, by up to 0.85 eV, though at none in a Mo or W dichalcogenide.", "definitions": "A defect counts as named while its guests stay near their sites and no other atom leaves its own by most of a bond. Other defects of the same atoms, such as swaps, weren't searched in full. Charge transition levels are thermodynamic, between the lowest shapes and spins found at each charge, and include the weakly screened energy of charging a sheet in vacuum. Of the band gaps, only the screened hybrid's and G₀W₀'s have that energy too, so a level just beyond another method's edge (a negative depth) can be inside a free sheet's gap. The screened hybrid's depths can be a few tenths of an eV too large, as its gap is mostly wider than G₀W₀'s and lacks spin–orbit coupling. A substrate or a dielectric would narrow the gap, and make donors and acceptors shallower. A carrier spreads over the cell if its mean weight on the outer half of the atoms is over 60% of that on all. A charge that is only such a carrier isn't counted, and a method that doesn't hold a charge has no value for its levels. A defect that is positive at mid-gap acts as a donor, and one that is negative as an acceptor, while a neutral one may still be a deep trap. There two charges are given where a level lies within 0.1 eV, and a neutral defect's spread carrier counts as given up. The screening length is 2π times the in-plane polarisability. One-electron levels are Kohn–Sham eigenvalues above that method's valence band, aligned by the far atoms with no charge correction. They're among the ten bands on either side of the last filled one, less those that spread over the cell. Without spin or spin–orbit coupling each holds two electrons. HSE06's solid reservoirs have r²SCAN+rVV10's cells, which are scaled to its own minimum unless they hold layers, chains or molecules. In a limit that is rich in one of the host's elements, the monolayer sets the other's, and no further compound is considered. A method in which the monolayer is unstable against its elements has no such limits. Heights count from the bent sheet, and nearest atoms are in Å from the defect's middle, with z along the normal. Moments are Hirshfeld's. A small v is a vacancy.", "notes": ["In HSE06 and r²SCAN+rVV10 neutral Ge_Ga–H_ad is metastable, since the same atoms are lower as another defect, which is described at the end. No barrier between them was calculated, and no other neutral value is of that form.", "In HSE06 the charge +1 is stable over less than 0.15 eV, which is within the method's error."], "host_values": {"lattice_constants_Å": {"HSE06": [3.776], "r²SCAN+rVV10": [3.751], "rev-vdW-DF2": [3.793]}, "bonds_in_HSE06_Å": {"Ga–Ga": [2.46], "Ga–Se": [2.47]}, "band_gap_eV": {"HSE06": 2.85, "screened hybrid": 3.74, "r²SCAN+rVV10": 2.59, "rev-vdW-DF2": 1.86, "r²SCAN+rVV10 with spin–orbit coupling": 2.57, "G₀W₀ from r²SCAN, on HSE06's structure": 3.68}, "valence_band_from_the_vacuum_eV": {"HSE06": -6.31, "screened hybrid": -6.79, "r²SCAN+rVV10": -6.08, "rev-vdW-DF2": -6.02, "r²SCAN+rVV10 with spin–orbit coupling": -6.06}, "static_screening_length_in_r²SCAN+rVV10_Å": 37.5, "carriers_trapped_by_the_perfect_sheet": {"about": "In the same cells and methods, the sheet with no defect was searched for a pair of holes or of electrons that traps itself, from joined atoms and broken bonds, and in HSE06 for a single carrier, from a few distortions. A positive depth means that they are lower trapped than in the band, and a negative one that the state is metastable. No barrier to trapping was calculated, and none of this was checked against a measurement.", "states": [{"carriers": "two electrons", "structure_in_HSE06": "One Ga lies 0.44 Å inwards and 0.91 Å sideways from a site of Ga, with 2 Ga at 2.42 and 2.65 Å and 2 Se at 2.49 Å. From it, that site's other neighbours are 1 Se at 3.48 Å. One Ga lies 0.45 Å inwards and 0.92 Å sideways from a site of Ga, with 2 Ga at 2.42 and 2.65 Å and 2 Se at 2.48 and 2.50 Å. From it, that site's other neighbours are 1 Se at 3.50 Å. Those two sites are 4.51 Å apart.", "transition": "(0/-2)", "below_the_conduction_band_eV": {"HSE06": -0.55, "screened hybrid": -0.11, "r²SCAN+rVV10": -0.57}}, {"carriers": "a hole", "structure_in_HSE06": "No bond is made or broken. The largest moment is 0.08 μB, on Se.", "transition": "(+1/0)", "above_the_valence_band_eV": {"HSE06": -0.27, "screened hybrid": 0.17}}, {"carriers": "two holes", "structure_in_HSE06": "Of the host's atoms, these have drawn apart: Ga–Ga from 2.46 to 4.26 Å.", "transition": "(+2/0)", "above_the_valence_band_eV": {"HSE06": -0.57, "screened hybrid": -0.21, "r²SCAN+rVV10": -0.91}}]}, "formation_energy_eV_per_formula_unit": {"HSE06": -1.42, "r²SCAN+rVV10": -1.26, "rev-vdW-DF2": -1.06}}, "formation_energy_when_neutral_eV": {"caution": "Some of these results are doubtful; see the notes after them.", "from diamond-structure Ge, H₂ gas and solid Ga (Cmce)": {"HSE06": 2.01, "r²SCAN+rVV10": 2.01, "rev-vdW-DF2": 1.72}, "on the two limits": "They are lower bounds, since a guest's own compounds with the host's elements may form first, which can raise them by several eV.", "Ga-rich, with Ge from diamond-structure Ge and H from H₂ gas": {"HSE06": 2.01, "r²SCAN+rVV10": 2.01, "rev-vdW-DF2": 1.72}, "Se-rich, with Ge from diamond-structure Ge and H from H₂ gas": {"HSE06": 0.59, "r²SCAN+rVV10": 0.75, "rev-vdW-DF2": 0.66}, "notes_on_the_results": {"caution": ["At the charge 0 the same atoms were 0.2 eV lower as another defect, in HSE06, which isn't counted."]}}, "energy_to_part_it_into_its_two_neutral_defects_eV": {"HSE06": 2.02, "r²SCAN+rVV10": 1.93, "rev-vdW-DF2": 1.71}, "charge_with_the_Fermi_level_at_mid_gap": {"HSE06": "0", "screened hybrid": "0", "r²SCAN+rVV10": "0", "rev-vdW-DF2": "0"}, "charges_stable_within_the_gap": {"HSE06": [2, 1, 0], "screened hybrid": [2, 1, 0, -1, -2]}, "charge_transition_levels": [{"transition": "(+2/+1)", "caution": "Some of these results are doubtful; see the notes after them.", "from_the_vacuum_eV": {"HSE06": -6.05, "screened hybrid": -6.19, "r²SCAN+rVV10": -6.13, "rev-vdW-DF2": -6.15, "r²SCAN+rVV10 with spin–orbit coupling": -6.13}, "above_the_valence_band_eV": {"HSE06": 0.26, "screened hybrid": 0.6, "r²SCAN+rVV10": -0.05, "rev-vdW-DF2": -0.13, "r²SCAN+rVV10 with spin–orbit coupling": -0.08}, "below_the_conduction_band_eV": {"HSE06": 2.58, "screened hybrid": 3.13, "r²SCAN+rVV10": 2.64, "rev-vdW-DF2": 2.0, "r²SCAN+rVV10 with spin–orbit coupling": 2.64}, "notes_on_the_results": {"caution": ["At the charge +2 the same atoms were 0.6 eV lower as another defect, in r²SCAN+rVV10's rough search, which isn't counted."]}}, {"transition": "(+1/0)", "caution": "Some of these results are doubtful; see the notes after them.", "from_the_vacuum_eV": {"HSE06": -6.0, "screened hybrid": -6.03, "r²SCAN+rVV10": -5.99, "rev-vdW-DF2": -6.11, "r²SCAN+rVV10 with spin–orbit coupling": -5.99}, "above_the_valence_band_eV": {"HSE06": 0.31, "screened hybrid": 0.76, "r²SCAN+rVV10": 0.09, "rev-vdW-DF2": -0.09, "r²SCAN+rVV10 with spin–orbit coupling": 0.07}, "below_the_conduction_band_eV": {"HSE06": 2.54, "screened hybrid": 2.97, "r²SCAN+rVV10": 2.5, "rev-vdW-DF2": 1.96, "r²SCAN+rVV10 with spin–orbit coupling": 2.5}, "notes_on_the_results": {"caution": ["At the charge 0 the same atoms were 0.2 eV lower as another defect, in HSE06, which isn't counted."]}}, {"transition": "(0/-1)", "caution": "Some of these results are doubtful; see the notes after them.", "from_the_vacuum_eV": {"HSE06": -3.32, "screened hybrid": -3.39, "r²SCAN+rVV10": -3.35, "r²SCAN+rVV10 with spin–orbit coupling": -3.35}, "above_the_valence_band_eV": {"HSE06": 3.0, "screened hybrid": 3.41, "r²SCAN+rVV10": 2.73, "r²SCAN+rVV10 with spin–orbit coupling": 2.71}, "below_the_conduction_band_eV": {"HSE06": -0.15, "screened hybrid": 0.33, "r²SCAN+rVV10": -0.14, "r²SCAN+rVV10 with spin–orbit coupling": -0.14}, "notes_on_the_results": {"caution": ["At the charge 0 the same atoms were 0.2 eV lower as another defect, in HSE06, which isn't counted. At the charge -1 the same atoms were 0.5 eV lower as another defect, in r²SCAN+rVV10's rough search, which isn't counted."]}}, {"transition": "(-1/-2)", "caution": "Some of these results are doubtful; see the notes after them.", "from_the_vacuum_eV": {"HSE06": -3.19, "screened hybrid": -3.22, "r²SCAN+rVV10": -3.19, "r²SCAN+rVV10 with spin–orbit coupling": -3.19}, "above_the_valence_band_eV": {"HSE06": 3.12, "screened hybrid": 3.57, "r²SCAN+rVV10": 2.89, "r²SCAN+rVV10 with spin–orbit coupling": 2.86}, "below_the_conduction_band_eV": {"HSE06": -0.27, "screened hybrid": 0.16, "r²SCAN+rVV10": -0.3, "r²SCAN+rVV10 with spin–orbit coupling": -0.3}, "notes_on_the_results": {"caution": ["At the charge -1 the same atoms were 0.5 eV lower as another defect, in r²SCAN+rVV10's rough search, which isn't counted. At the charge -2 the same atoms were 0.5 eV lower as another defect, in r²SCAN+rVV10's rough search, which isn't counted."]}}], "agreement_of_the_methods": "HSE06, r²SCAN+rVV10 and rev-vdW-DF2 agree on the sign of the formation energy from the elements, and span 0.29 eV, or 14% of the largest. HSE06, screened hybrid, r²SCAN+rVV10 and rev-vdW-DF2 agree on its charge at mid-gap. From the vacuum, the 4 functionals' (+2/+1) levels span 0.14 eV, or 5% of HSE06's gap. From the vacuum, the 4 functionals' (+1/0) levels span 0.12 eV, or 4% of HSE06's gap. From the vacuum, the 3 functionals' (0/-1) levels span 0.07 eV, or 2% of HSE06's gap. From the vacuum, the 3 functionals' (-1/-2) levels span 0.03 eV, or 1% of HSE06's gap.", "states": [{"charge": 2, "method": "HSE06", "net_spin_μB": 0, "structure": "One Ge lies 0.09 Å inwards and 0.22 Å sideways from a site of Ga, with 3 Se at 2.39 (×2) and 2.51 Å and 1 Ga at 2.53 Å. One H lies 1.06 Å beyond the sheet's outer plane of atoms, in line with a site of Se along the normal, with 1 Se at 1.47 Å. The Ge and the H are 3.15 Å apart.", "Bader_charges_e": ["Ge +0.66", "H +0.01"], "one_electron_levels_in_the_gap_eV": {"HSE06": ["2.22: empty, 44% on Se, 34% on Ga, 20% on Ge", "2.38: empty, 46% on Se, 37% on Ga, 15% on Ge", "2.78 (×2): empty, 54% on Ga, 38% on Se, 7% on Ge"], "r²SCAN+rVV10 with spin–orbit coupling": ["1.77 (×2): empty", "1.92 (×2): empty", "2.35 (×4): empty", "2.45 (×4): empty", "2.48 (×2): empty"]}, "charge_correction_eV": 2.95, "nearest_atoms": ["Ge 0.93 0.54 1.07", "H -0.93 -0.54 3.37", "Se -1.12 -0.64 1.91", "Se 0.74 2.58 2.30", "Se 2.60 -0.64 2.30", "Ga 0.78 0.47 -1.45", "Ga -1.14 -3.18 1.14", "Ga -3.34 0.62 1.14", "Ga 4.60 0.49 1.19", "Ga 2.71 3.75 1.19"]}, {"charge": 1, "method": "HSE06", "net_spin_μB": 1, "structure": "One Ge lies 0.16 Å inwards and 0.13 Å sideways from a site of Ga, with 2 Se at 2.41 Å and 1 Ga at 2.51 Å. From it, that site's other neighbours are 1 Se at 3.04 Å. One H lies 1.22 Å beyond the sheet's outer plane of atoms, leaning from its nearest atom, with 1 Se at 1.49 Å. The Ge and the H are 4.51 Å apart.", "largest_moments_μB": ["Ge 0.46", "Ga 0.09", "Se 0.08", "H 0.05", "Se 0.05", "Se 0.05"], "Bader_charges_e": ["Ge +0.42", "H -0.04"], "one_electron_levels_in_the_gap_eV": {"HSE06": ["0.16: up, filled, 42% on Se, 33% on Ge, 20% on Ga", "2.71: up, empty, 50% on Se, 39% on Ga, 11% on Ge", "1.48: down, empty, 38% on Ge, 34% on Se, 22% on Ga, 6% on H"], "r²SCAN+rVV10 with spin–orbit coupling": ["0.11: filled", "1.03: empty", "2.31: empty", "2.41: empty", "2.48: empty"]}, "charge_correction_eV": 0.75, "nearest_atoms": ["Ge 1.59 0.92 1.04", "H -1.59 -0.92 3.66", "Se -0.63 -0.36 2.67", "Se 1.53 3.00 2.27", "Se 3.36 -0.17 2.27", "Ga 1.57 0.91 -1.47", "Se -2.35 -3.58 2.42", "Se -4.28 -0.25 2.42", "Ga -0.46 -2.49 1.32", "Ga -2.39 0.85 1.32", "Ga 5.33 0.90 1.15", "Ga 3.44 4.17 1.15", "Ga 3.35 -2.44 1.20", "Ga -0.44 4.13 1.20"], "next_states_found": [{"higher_by_eV": {"HSE06": 0.13}, "net_spin_μB": 1, "structure": "One Ge lies 0.39 Å inwards and 0.93 Å sideways from a site of Ga, with 2 Se at 2.41 Å and 1 Ga at 2.48 Å. From it, that site's other neighbours are 1 Se at 3.49 Å. One H lies 1.16 Å beyond the sheet's outer plane of atoms, leaning from its nearest atom, with 1 Se at 1.47 Å. The Ge and the H are 4.81 Å apart."}]}, {"charge": 0, "method": "HSE06", "net_spin_μB": 0, "structure": "One Ga lies 1.85 Å outwards from a site of Ga, with 1 H at 1.55 Å and 3 Se at 2.45 Å. One Ge lies 0.29 Å inwards from a site of Ga, with 3 Se at 2.55 Å. One H lies 2.25 Å beyond the sheet's outer plane of atoms, in line with a site of Ga along the normal, with 1 Ga at 1.55 Å. The two sites are 2.46 Å apart, one above the other. The Ge and the H are 5.57 Å apart.", "Bader_charges_e": ["Ga +1.15", "Ge +0.69", "H -0.34"], "one_electron_levels_in_the_gap_eV": {"HSE06": [], "r²SCAN+rVV10 with spin–orbit coupling": []}, "nearest_atoms": ["Ga 0.00 0.00 -3.14", "Ge 0.00 0.00 0.87", "H 0.00 0.00 -4.70", "Se 0.00 2.10 2.31", "Se -1.82 -1.05 2.32", "Se 1.82 -1.05 2.32", "Se 0.00 2.38 -2.57", "Se 2.06 -1.19 -2.56", "Se -2.06 -1.19 -2.56", "Ga -1.87 3.25 1.19", "Ga 1.88 -3.24 1.19", "Ga 3.75 0.00 1.19", "Ga 1.87 3.25 1.19", "Ga -1.87 -3.24 1.19", "Ga -3.75 0.00 1.19", "Ga -1.90 3.25 -1.27", "Ga 1.87 -3.27 -1.27", "Ga 3.77 0.02 -1.27", "Ga 1.90 3.25 -1.27", "Ga -1.86 -3.27 -1.27", "Ga -3.77 0.02 -1.27"], "next_states_found": [{"higher_by_eV": {"HSE06": 0.28}, "net_spin_μB": 0, "structure": "One Ge lies 0.09 Å inwards and 0.19 Å sideways from a site of Ga, with 1 Ga at 2.48 Å and 2 Se at 2.50 Å. From it, that site's other neighbours are 1 Se at 3.01 Å. One H lies 1.25 Å beyond the sheet's outer plane of atoms, leaning from its nearest atom, with 1 Se at 1.50 Å. The sheet bends by 0.2 Å across the cell. The Ge and the H are 4.51 Å apart."}]}, {"charge": -1, "method": "HSE06", "net_spin_μB": 1, "structure": "One Ga lies 1.84 Å outwards from a site of Ga, with 1 H at 1.56 Å and 3 Se at 2.45 Å. One Ge lies 0.60 Å inwards and 0.59 Å sideways from a site of Ga, with 2 Se at 2.55 Å. From it, that site's other neighbours are 1 Se at 3.29 Å. One H lies 2.25 Å beyond the sheet's outer plane of atoms, in line with a site of Ga along the normal, with 1 Ga at 1.56 Å. The two sites are 2.46 Å apart, one above the other. The Ge and the H are 5.29 Å apart.", "largest_moments_μB": ["Ge 0.46", "Se 0.09", "Ga 0.06", "Ga 0.06"], "Bader_charges_e": ["Ga +1.15", "Ge +0.41", "H -0.36"], "one_electron_levels_in_the_gap_eV": {"HSE06": ["0.03: up, filled, 64% on Se, 36% on Ga", "0.10: up, filled, 65% on Se, 33% on Ga", "1.79: up, filled, 42% on Ge, 34% on Se, 24% on Ga", "0.03 (×2): down, filled, 64% on Se, 34% on Ga", "0.14: down, filled, 68% on Se, 29% on Ga"], "r²SCAN+rVV10 with spin–orbit coupling": ["0.02 (×4): filled", "0.11: filled", "0.14: filled", "1.73: filled", "2.50: empty"]}, "charge_correction_eV": 0.74, "nearest_atoms": ["Ga -0.14 -0.08 -3.11", "Ge 0.39 0.22 0.59", "H -0.12 -0.07 -4.67", "Se 1.72 -1.11 2.32", "Se -0.10 2.04 2.32", "Se -2.20 -1.27 -2.57", "Se 1.94 -1.26 -2.56", "Se -0.12 2.31 -2.56", "Se -1.99 -1.15 2.40", "Ga 1.76 3.16 1.22", "Ga 3.62 -0.06 1.23", "Ga -3.81 -0.14 1.25", "Ga -2.02 -3.23 1.25", "Ga 3.60 -0.03 -1.22", "Ga 1.78 3.13 -1.22", "Ga -1.98 3.15 1.21", "Ga 1.74 -3.29 1.21", "Ga -2.02 3.17 -1.25", "Ga 1.73 -3.34 -1.25", "Ga -2.00 -3.33 -1.21", "Ga -3.88 -0.07 -1.21"]}, {"charge": -2, "method": "HSE06", "net_spin_μB": 0, "structure": "One Ga lies 1.87 Å outwards and 0.07 Å sideways from a site of Ga, with 1 H at 1.56 Å and 3 Se at 2.44 (×2) and 2.50 Å. One Ga lies 0.50 Å inwards and 1.13 Å sideways from a site of Ga, with 1 Ga at 2.42 Å, 2 Se at 2.51 Å and 1 Ge at 2.65 Å. From it, that site's other neighbours are 1 Se at 3.75 Å. One Ge lies 0.68 Å inwards and 0.48 Å sideways from a site of Ga, with 2 Se at 2.55 Å and 1 Ga at 2.65 Å. From it, that site's other neighbours are 1 Se at 3.44 Å. One H lies 2.28 Å beyond the sheet's outer plane of atoms, in line with a site of Ga along the normal, with 1 Ga at 1.56 Å. The Ge and the H are 5.23 Å apart.", "Bader_charges_e": ["Ga +1.14", "Ga +0.51", "Ge +0.41", "H -0.38"], "one_electron_levels_in_the_gap_eV": {"HSE06": ["0.02: filled, 64% on Se, 35% on Ga", "0.07: filled, 64% on Se, 34% on Ga", "0.11: filled, 66% on Se, 32% on Ga", "0.24: filled, 73% on Se, 26% on Ga", "1.34: filled, 38% on Ga, 38% on Se, 24% on Ge"], "r²SCAN+rVV10 with spin–orbit coupling": ["0.02 (×2): filled", "0.07 (×4): filled", "0.14 (×2): filled", "0.31 (×2): filled", "1.26 (×2): filled"]}, "charge_correction_eV": 2.94, "nearest_atoms": ["Ga -1.17 -0.17 -3.14", "Ga 1.61 0.38 -0.77", "Ge -0.70 0.08 0.50", "H -1.22 -0.08 -4.70", "Se -1.09 1.97 2.18", "Se 0.67 -1.12 2.29", "Ga 2.77 -0.19 1.28", "Se 0.92 -1.24 -2.55", "Se -3.26 -1.32 -2.60", "Se 2.59 2.07 -2.37", "Se -1.15 2.26 -2.56", "Se 4.55 -1.20 -2.46", "Se -3.11 -1.23 2.56", "Ga 0.75 3.24 -1.29", "Ga 0.77 3.14 1.17", "Ga -3.04 -3.23 1.29", "Ga -4.81 -0.19 1.29", "Ga 4.54 -3.25 -1.27", "Ga 6.32 -0.19 -1.27", "Ga 0.73 -3.29 1.20", "Ga 4.47 3.11 -1.21", "Ga -2.99 3.11 1.17", "Ga -3.01 -3.33 -1.18", "Ga 0.72 -3.33 -1.26", "Ga -4.88 -0.11 -1.19", "Se 2.63 2.10 2.42", "Ga -3.05 3.14 -1.28"], "next_states_found": [{"higher_by_eV": {"HSE06": 0.11}, "net_spin_μB": 0, "structure": "One Ge lies 1.13 Å outwards and 0.16 Å sideways from a site of Ga, with 1 H at 1.59 Å and 3 Se at 2.67 (×2) and 2.72 Å. From it, that site's other neighbours are 1 Ga at 3.20 Å. One H lies 1.57 Å beyond the sheet's outer plane of atoms, in line with a site of Ga along the normal, with 1 Ge at 1.59 Å. The sheet bends by 0.2 Å across the cell. The Ge and the H are 1.59 Å apart."}]}], "lowest_neutral_shapes_of_the_search": [{"method": "r²SCAN+rVV10, roughly, in the small cell", "above_the_lowest_eV": 0.0, "net_spin_μB": 0, "structure": "One Ga lies 1.84 Å outwards from a site of Ga, with 1 H at 1.55 Å and 3 Se at 2.44 Å. One Ge lies 0.33 Å inwards from a site of Ga, with 3 Se at 2.55 Å. One H lies 2.22 Å beyond the sheet's outer plane of atoms, in line with a site of Ga along the normal, with 1 Ga at 1.55 Å. The two sites are 2.44 Å apart, one above the other. The Ge and the H are 5.50 Å apart."}, {"method": "r²SCAN+rVV10, roughly, in the small cell", "above_the_lowest_eV": 0.53, "net_spin_μB": 0, "structure": "One Ge lies 0.54 Å inwards and 1.21 Å sideways from a site of Ga, with 1 Ga at 2.42 Å and 2 Se at 2.50 Å. From it, that site's other neighbours are 1 Se at 3.76 Å. One H lies 1.08 Å beyond the sheet's outer plane of atoms, leaning from its nearest atom, with 1 Se at 1.48 Å. The Ge and the H are 5.16 Å apart."}, {"method": "r²SCAN+rVV10, roughly, in the small cell", "above_the_lowest_eV": 0.85, "net_spin_μB": 0, "structure": "One Ge lies 0.60 Å outwards from a site of Ga, with 1 H at 1.54 Å, 3 Se at 2.52 Å and 1 Ga at 2.62 Å. One H lies 2.14 Å outwards from a site of Ga, with 1 Ge at 1.54 Å. The Ge and the H are 1.54 Å apart."}, {"method": "r²SCAN+rVV10, roughly, in the small cell", "above_the_lowest_eV": 1.34, "net_spin_μB": 0, "structure": "One Se lies 0.76 Å outwards and 0.73 Å sideways from a site of Se, with 1 H at 1.48 Å and 2 Ga at 2.54 Å. From it, that site's other neighbours are 1 Ga at 3.28 Å. One Ge lies 0.08 Å outwards and 0.31 Å sideways from a site of Ga, with 3 Se at 2.50 (×2) and 2.51 Å and 1 Ga at 2.53 Å. One H lies 0.89 Å outwards and 0.75 Å sideways from a site of Se, with 1 Se at 1.48 Å. The two sites are 4.21 Å apart. The Ge and the H are 4.94 Å apart."}], "the_same_neutral_atoms_as_another_defect": {"lower_by_eV": {"HSE06": 0.21, "r²SCAN+rVV10": 0.26}, "method": "HSE06", "net_spin_μB": 0, "structure": "One Ge lies 0.34 Å inwards and 0.61 Å sideways from a site of Ga, with 1 H at 1.62 Å, 2 Se at 2.41 Å and 1 Ga at 2.45 Å. From it, that site's other neighbours are 1 Se at 3.09 Å. One H lies 0.30 Å from the sheet's middle plane, leaning from its nearest atom, with 1 Ge at 1.62 Å. The Ge and the H are 1.61 Å apart."}, "run_times": ["r²SCAN+rVV10 single point in our DFT code (48 atoms): 17 s on 4 vCPUs (AMD EPYC).", "r²SCAN+rVV10 rough relaxations of the search, up to eight in turn, in our DFT code, 17 runs (49 atoms): 51 to 2,077 s each on 4 vCPUs (AMD EPYC 9755).", "relaxations with a learned potential, and not DFT (49 atoms): 3 s on one shared H100.", "r²SCAN+rVV10 single point in our DFT code, 7 runs (144 to 145 atoms): 81 to 546 s each on 16 vCPUs (AMD EPYC, AMD EPYC 9755).", "r²SCAN+rVV10 relaxation in our DFT code, 10 runs (145 atoms): 254 to 664 s each on 16 vCPUs (AMD EPYC 9755).", "HSE06 single point in our DFT code (144 atoms): 18 s on one H200.", "HSE06 relaxation in our DFT code, 16 runs (145 atoms): 19 to 48 s each on one H100.", "r²SCAN+rVV10 search for a lower electronic state in our DFT code, in which at least one calculation stopped for want of memory, 4 runs (145 atoms): 377 to 565 s each on 16 vCPUs (AMD EPYC 9755).", "r²SCAN+rVV10 search for a lower electronic state in our DFT code, 4 runs (145 atoms): 17 to 21 s each on one H100.", "HSE06 search for a lower electronic state in our DFT code, 6 runs (145 atoms): 63 to 82 s each on one H100.", "screened hybrid single point in our DFT code (144 atoms): 58 s on one H200.", "screened hybrid single point with a search for a lower electronic state in our DFT code, 5 runs (145 atoms): 78 to 256 s each on one H100.", "rev-vdW-DF2 single point in our DFT code (144 atoms): 75 s on 16 vCPUs (AMD EPYC).", "rev-vdW-DF2 relaxation with a search for a lower electronic state in our DFT code, 5 runs (145 atoms): 355 to 1,504 s each on 16 vCPUs (AMD EPYC 9755).", "r²SCAN+rVV10 spin–orbit single point in our DFT code (144 atoms): 21 s on one H200.", "r²SCAN+rVV10 spin–orbit single point with a search for a lower electronic state in our DFT code, 5 runs (145 atoms): 20 to 60 s each on one H100.", "r²SCAN+rVV10 search for a lower electronic state in our DFT code, 2 runs (145 atoms): 961 to 1,141 s each on 16 vCPUs (AMD EPYC 9755)."]}